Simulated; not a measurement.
{"formula": "Cs2BaIn2Br6", "space_group": "C2/m", "property": "refractive index and optical absorption", "method": {"name": "r²SCAN+rVV10 by independent particles, moved to HSE06's gap, without excitons, local fields, phonons or spin–orbit coupling", "program": "dft", "known_error": "In our tests on 54 crystals with direct gaps over 1.2 eV, it missed the refractive index measured below the gap by 3% on average, while Abbe numbers were about a quarter too high, and absorption near the edge was often only half the measured."}, "notes": ["The onsets share the error of HSE06's gap. In our tests on 31 oxides and halides of Zn, Cd, Ga, In, Ge, Sn or Sb, HSE06's gap was nearly always narrower than the measured one, by 0.55 eV on average.", "The remaining notes are on the crystal's structure and ground state.", "The gap of a halide in r²SCAN+rVV10 is typically 25 to 35% too narrow, by our tests."], "values": {"refractive_index_at_long_wavelengths": 1.88, "electronic_permittivity": 3.53, "refractive_index_at_589_nm": 1.98, "refractive_index_at_589_nm_by_polarisation": {"along b": 1.87, "at 7° from c": 1.9, "nearly perpendicular to the bc plane": 2.15}, "birefringence_at_long_wavelengths": 0.177, "birefringence_at_589_nm": 0.281, "abbe_number": 10, "onset_of_direct_absorption_at_1_per_μm_eV": 3.25, "onset_above_band_gap_eV": 0.0, "onset_of_direct_absorption_at_10_per_μm_eV": 3.42, "direct_absorption_at_589_nm_per_μm": 0, "efficiency_of_an_ideal_solar_cell_0.5_μm_thick_by_direct_absorption_percent": 2.5}, "structure": {"cell": {"a": 15.737, "b": 8.046, "c": 7.987, "beta": 108.68}, "sites": [["Cs", "4i", 0.2756, 0, 0.7967], ["Ba", "2a", 0, 0, 0], ["In", "4i", 0.3932, 0, 0.4342], ["Br", "4i", 0.1928, 0, 0.305], ["Br", "8j", 0.0967, 0.2603, 0.8232]], "relaxed_in": "r²SCAN+rVV10", "starting_structure": "a calculated one from the Alexandria database"}, "ground_state": {"method": "r²SCAN+rVV10", "program": "dft", "energy_above_hull_meV_per_atom": 109, "magnetic_order": "none"}, "notes_on_the_results": {"notes": ["Every transition is moved up by 0.38 eV, which makes the least direct gap 3.25 eV, as in HSE06. That is also its band gap.", "The transition across r²SCAN+rVV10's least direct gap, at Γ, is allowed: its Kane energy 2|p|²/m is 2.65 eV, as a mean over polarisations.", "Some polarisation reaches 1 per μm at 3.25 eV, and at 3.96 eV all of them do, a spread of 0.71 eV. The first polarisation lies nearly perpendicular to the bc plane and the last perpendicular to the ab plane, 76° apart.", "Up to 10 eV, the mean ε₂, smoothed by 0.1 eV, has 5 peaks, of which the lowest in energy and the most prominent are 4.5 at 3.6 eV, 3.3 at 4.8 eV, 2.8 at 5.6 eV and 3.5 at 7.3 eV."]}, "run_times": {"this_property": ["HSE06 single point with band energies (11 atoms, 24 k-points, bands at 7 k-points): 43 s on 16 vCPUs (Intel Xeon).", "r²SCAN+rVV10 single point with independent-particle optics (11 atoms, 48 k-points, 24-point k-mesh for the optics, 132 bands, k·p interpolation between the k-points): 84 s on 4 vCPUs (Intel Xeon).", "r²SCAN+rVV10 single point with independent-particle optics (11 atoms, 48 k-points, 1 k-point for the optics, 36 empty bands): 62 s on 4 vCPUs (Intel Xeon).", "Together these used 21 vCPU-minutes."]}}